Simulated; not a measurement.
{"formula": "ScPt9Ga2", "space_group": "P4/mmm", "property": "relaxed structure and formation energy", "method": {"name": "r²SCAN", "program": "our DFT code", "known_error": "On alloys and other crystals with few anions or none in our tests, it missed measured formation enthalpies by 0.05 eV per atom and volumes by 1.5% on average. Its competing phases and elements may have used any of our builds. Put on one zero, their energies agreed within 0.13 meV per atom in nine of ten, but about one magnetic run in fifty ended in another state."}, "notes": ["A learned potential took the relaxation's first steps, and DFT finished it. No distortion of lower symmetry was looked for, except any that an order of spins or orbitals brings, so the crystal may be unstable against one.", "The values with spin–orbit coupling rest on a further run, with no atom moved. All the others leave it out. In our tests on six compounds, our DFT code and VASP differed by 0.01 eV per atom on average in the coupling's effect on the formation energy.", "The hull is built from a list of measured and predicted phases of these elements, in the same method. Most of those were relaxed by a learned potential and then loosely by DFT, which in a few left the potential's cell as it was.", "In our tests the cohesive energies of 22 transition metals missed by 0.4 eV per atom on average, and a compound carries its elements' errors in proportion.", "The states at the Fermi level are averaged over about 0.1 eV.", "A label such as Pt1 counts that element's sites, in the structure's order.", "The formation energy is relative to hcp Sc (ferromagnetic in r²SCAN, unlike the real metal; the moments lower that metal by about 40 meV per Sc atom), fcc Pt and α-Ga.", "Our list of phases has no other structure of this formula, so none was compared."], "values": {"formation_energy_eV_per_atom": -0.686, "energy_above_hull_meV_per_atom": 7, "cohesive_energy_eV_per_atom": 5.76, "band_gap_eV": 0.0, "states_at_fermi_level_per_eV_per_atom": 0.65, "unenhanced_sommerfeld_coefficient_mJ_per_K2_per_mol_of_atoms": 1.53, "density_g_per_cm3": 17.65, "volume_Å3_per_atom": 15.21, "magnetic_order": "none", "formation_energy_with_spin_orbit_eV_per_atom": -0.654, "band_gap_with_spin_orbit_eV": 0.0, "states_at_fermi_level_with_spin_orbit_per_eV_per_atom": 0.66, "dimensions_of_bonding": 3, "is_polar": false, "nearest_neighbours_Å": {"Pt–Ga": 2.75, "Pt–Pt": 2.76, "Sc–Pt": 2.78}, "neighbours": {"Sc": "12 Pt (4 at 2.78 and 8 at 2.81 Å) [cuboctahedron]", "Pt1": "4 Sc at 2.78 Å and 8 Pt at 2.81 Å [cuboctahedron]", "Pt2": "4 Ga at 2.75 Å and 8 Pt (4 at 2.76 and 4 at 2.78 Å) [cuboctahedron]", "Pt3": "8 Pt (4 at 2.76 and 4 at 2.77 Å) and 4 Ga at 2.78 Å [cuboctahedron]", "Pt4": "8 Pt (2 at 2.77, 4 at 2.78 and 2 at 2.81 Å), 2 Ga at 2.78 Å and 2 Sc at 2.81 Å [cuboctahedron]", "Ga": "12 Pt (4 at 2.75 and 8 at 2.78 Å) [cuboctahedron]"}, "shortest_distances_of_other_pairs_Å": {"Ga–Ga": 3.83, "Sc–Sc": 3.94, "Sc–Ga": 3.97}, "lowest_mixture_of_other_formulas": [{"formula": "Pt3Ga", "space_group": "P4/mbm", "share_of_atoms": 0.667, "formation_energy_eV_per_atom": -0.48, "structure_is_from": "the Materials Project"}, {"formula": "ScPt3", "space_group": "Pm-3m", "share_of_atoms": 0.333, "formation_energy_eV_per_atom": -1.119, "structure_is_from": "the Materials Project"}], "energy_above_that_mixture_meV_per_atom": 7}, "structure": {"cell": {"a": 3.937, "c": 11.773}, "sites": [["Sc", "1a", 0, 0, 0], ["Pt", "1c", 0.5, 0.5, 0], ["Pt", "2e", 0, 0.5, 0.5], ["Pt", "2h", 0.5, 0.5, 0.3355], ["Pt", "4i", 0, 0.5, 0.1706], ["Ga", "2g", 0, 0, 0.3372]], "relaxed_in": "r²SCAN", "before_relaxation": {"source": "a calculated one from the Alexandria database", "space_group": "P4/mmm", "cell": {"a": 3.972, "c": 11.862}, "sites": [["Sc", "1a", 0, 0, 0], ["Pt", "1c", 0.5, 0.5, 0], ["Pt", "2e", 0, 0.5, 0.5], ["Pt", "2h", 0.5, 0.5, 0.3353], ["Pt", "4i", 0, 0.5, 0.1699], ["Ga", "2g", 0, 0, 0.3361]]}}, "notes_on_the_results": {"notes": ["The relaxed crystal is itself among the listed phases, one from Alexandria.", "No lower state came from starting with parallel spins."]}, "run_times": {"relaxation_and_ground_state": ["The learned potential PET-MAD, first guess at the structure, which DFT may not use (12 atoms): 15 s on 4 vCPUs (AMD EPYC).", "Our DFT code, r²SCAN single point, 5 runs (12 atoms): from 17 s (50 k-points, spin-polarised) to 35 s (486 k-points) on 4 vCPUs (Intel Xeon), summing to 2.1 min.", "Our DFT code, r²SCAN relaxation (12 atoms, 196 k-points, 4 steps): 10 s on 16 vCPUs (Intel Xeon).", "Our DFT code, r²SCAN single point with band energies (12 atoms, 256 k-points, bands at 126 k-points): 9 s on 16 vCPUs (Intel Xeon).", "Our DFT code, r²SCAN single point with density of states (12 atoms, 128 k-points, 1,024-point k-mesh for the density of states): 7 s on 16 vCPUs (AMD EPYC).", "Our DFT code, r²SCAN+SOC single point with density of states (12 atoms, 128 k-points, 1,024-point k-mesh for the density of states): 17 s on 16 vCPUs (AMD EPYC).", "Together these used 21 vCPU-minutes."]}}